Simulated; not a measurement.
{"formula": "Ca4Si2O7F2", "space_group": "P2_1/c", "property": "point defect", "of": {"defect": "Ca vacancy", "site": ["Ca", "4e", 0.3298, 0.1351, 0.9239]}, "method": {"name": "r²SCAN supercell at one k-point, searched from several starting structures in PBEsol, corrected for its size, and set against HSE06's band edges", "program": "VASP 6.6.1, with our DFT code for the band edges and the permittivity, and pydefect 0.10.1 for the correction", "known_error": "This sort of defect wasn't checked systematically, but donors' levels deeper than 0.1 eV were 0.4 eV from measured ones on average, and anion vacancies' 0.6 eV, and localised holes were up to 0.8 eV too deep; formation energies were 0.5 eV off for Schottky and Frenkel pairs, nearly all in halides, and a like calculation of neutral oxygen vacancies was 0.8 eV off."}, "notes": ["At a charge of 0 or above, the vacancy's holes can bond the anions around it in many ways. So further starting structures brought those anions together, or moved one towards the empty site. The most promising new structures, if any, were also relaxed in r²SCAN, and count where it finds them clearly lower. A still lower one isn't ruled out.", "The remaining notes are on the crystal's structure and ground state.", "The gap in r²SCAN is typically 20 to 30% too narrow, by our tests."], "caution": "Some of these results are doubtful; see the notes after them.", "structure": {"cell": {"a": 7.524, "b": 10.527, "c": 10.88, "beta": 109.5}, "sites": [["Ca", "4e", 0.0296, 0.0847, 0.3159], ["Ca", "4e", 0.1639, 0.6326, 0.586], ["Ca", "4e", 0.3298, 0.1351, 0.9239], ["Ca", "4e", 0.4703, 0.5964, 0.2007], ["Si", "4e", 0.227, 0.194, 0.6326], ["Si", "4e", 0.3477, 0.6918, 0.8778], ["O", "4e", 0.0887, 0.2358, 0.4904], ["O", "4e", 0.2184, 0.0467, 0.67], ["O", "4e", 0.2291, 0.2187, 0.2559], ["O", "4e", 0.2209, 0.7195, 0.2599], ["O", "4e", 0.3024, 0.5447, 0.8374], ["O", "4e", 0.3612, 0.7324, 0.0242], ["O", "4e", 0.4363, 0.2292, 0.6209], ["F", "4e", 0.0748, -0.0005, 0.8968], ["F", "4e", 0.4274, 0.505, 0.6003]], "relaxed_in": "r²SCAN", "starting_structure": "a measured one from the Crystallography Open Database"}, "values": {"host_band_gap_eV": 6.45, "stable_charges": [0, -1, -2], "further_charges_may_be_stable": true, "transition_levels": [{"charges": "0/-1", "above_valence_band_eV": null, "below_conduction_band_eV": null}, {"charges": "-1/-2", "above_valence_band_eV": 2.4, "below_conduction_band_eV": 4.05, "kind": "hole localised at the defect"}], "formation_energy_with_fermi_level_at_valence_band_top_eV": {"+2": 4.65, "0": null, "-1": 4.54, "-2": 6.95}, "formation_energy_with_fermi_level_in_mid_gap_eV": 0.5, "growth_for_these_energies": {"favours_the_defect": "most", "chemical_potentials_from_elements_at_0_K_eV": {"Ca": -6.03}, "in_equilibrium_with": ["O₂ gas at 1000 K and 1 bar", "solid CaF₂ from the Materials Project", "solid CaSiO₃ from the Materials Project"]}, "opposite_growth": {"chemical_potentials_from_elements_at_0_K_eV": {"Ca": -1.73}, "in_equilibrium_with": ["elemental Si", "solid CaF₂ from the Materials Project", "solid Ca₂SiO₄ from the Materials Project"], "adds_to_formation_energy_eV": 4.3}, "unpaired_electrons": {"-1": 1, "-2": 0}, "capture_of_a_carrier": {"charge_before": -1, "captures": "electron", "zero_phonon_line_eV": 4.05, "relaxation_energy_eV": 1.43, "mean_phonon_energy_meV": 71, "huang_rhys_factor": 20.0, "classical_barrier_to_nonradiative_capture_eV": 1.2, "emission_peak_if_radiative_eV": 2.62, "emission_width_at_300_K_eV": 0.8}}, "ground_state": {"method": "r²SCAN", "program": "our DFT code", "energy_above_hull_meV_per_atom": 0, "magnetic_order": "none"}, "notes_on_the_results": {"notes": ["Charges from +2 to −2 were calculated, in a supercell of 120 atoms whose images lie 11.0 Å apart. There, at one mean-value k-point, away from Γ, VASP relaxed 50 defect structures with PBEsol, and then, with r²SCAN, the best at each charge that the defect held. A relaxation stops, often at its first step in the second functional, once it is predicted to gain under 4 meV more in the first or 8 meV in the second, and that gain is counted. One that runs out of steps may have up to 50 meV left. The size correction (after Kumagai and Oba) uses a static permittivity of 7.8 to 9.0 by axis. Of three sites it is on the one that is lowest at a charge of −2, by 0.75 and 1.51 eV in PBEsol. Its other charges were started only there, and on another site its levels may differ. Of the four sites that Ca has, only three were calculated.", "Aligned by the mean electrostatic potential, HSE06's valence-band top lies 0.79 eV below r²SCAN's, and its conduction-band bottom 0.30 eV above r²SCAN's, whose gap is 5.36 eV with the supercell's settings. Unless it is said below, a deep level stays put while those edges move, so its depth changes by that edge's shift.", "The level (0/−1) isn't given: a further hole may well be held like the one before it, but this method can't show how deeply. At the level (−1/−2) the hole is localised on a single O (one with 2 Ca and 1 Si neighbours). Its energy is taken from the orbital that it empties, in the distorted cell with that orbital filled, since r²SCAN would spread it out, and moves with the valence-band top from r²SCAN to HSE06. It isn't known whether the defect can turn positive.", "At a charge of −2, its 5 nearest O (at first 2.31 to 2.77 Å away) move by up to 0.5 Å outwards, and its 3 nearest F (at first 2.33 to 2.37 Å away) move about 0.3 Å outwards. At a charge of −1 the defect has the localised hole. 81% of its orbital is on one O, with 10% on another O nearby. The first O's bond to Si, of 1.60 Å, lengthens by 0.06 Å, and its 2 bonds to Ca, of 2.23 to 2.42 Å, lengthen by between 0.14 and 0.41 Å. The O moves 0.26 Å relative to those neighbours.", "At a charge of +2 it or the atoms near it can rearrange, but the best such structure that was found misses being stable by 0.35 eV where it comes nearest: one O atom nearby moves 2.3 Å, and then has 2 O at 1.42 to 1.53 Å.", "At a charge of −1 the defect can capture an electron from the conduction-band bottom, which frees 4.05 eV. The atoms then move, by 2.6 amu^½ Å in mass-weighted distance, and give 1.43 eV to phonons, so the emission peaks at 2.62 eV. Of that relaxation, 0.41 eV is the correction for the cell's size, mostly for the ions' polarisation beyond it. The motion and its forces are only those within the cell. By the forces that set off that motion, the phonons' mean energy is 71 meV, and so the Huang–Rhys factor is 20. That makes the band 0.75 eV wide at half its height in the cold, and 0.80 eV at 300 K. The two states' parabolas cross 1.2 eV up, which is the classical barrier to capture without light. Any error in HSE06's gap passes into these energies. Stiff modes rule the phonons' mean energy, so the Huang–Rhys factor is a lower bound. In our tests in GaN, this method's emission peaks were 0.15 to 0.9 eV too low.", "These further numbers aren't settled. By r²SCAN's own states, at +2, +1, 0, −1 and −2, without the trapped one, (+2/0) lies 0.05 eV above the valence-band top, and (0/−1) lies 0.65 eV above the valence-band top.", "By this method a hole also traps itself in the perfect crystal, by 1.17 eV, so no more than the rest of its depth binds it to the defect.", "These numbers aren't settled, and are only for information. With the Fermi level at the valence-band top, the formation energy came out at 4.29 eV or less at a charge of 0. A bound isn't a run's energy, but that of the next charge with a weakly bound carrier added.", "F₂ and O₂ are taken as no richer than at 1000 K and 1 bar, and all else is at 0 K. With the Fermi level less than 2.98 eV below the conduction-band bottom its energy is below zero, so it would form until it had pushed the Fermi level back.", "Only the nearest neighbours are listed, so longer bonds may be left out. HSE06 often makes so wide a gap too narrow, by a few tenths of an eV or, in the widest, by over 2 eV, so levels may lie further from one edge or both than is given, and one just inside the true gap may be missed. The edges' error also passes into the formation energies of charged states, and of those with a shallow or localised carrier."]}, "run_times": {"this_property": ["Our DFT code, r²SCAN single point (60 atoms, 20 k-points): 13 s on 16 vCPUs (AMD EPYC).", "Our DFT code, HSE06 single point with band energies (60 atoms, 6 k-points, bands at 1 k-point): 3.2 min on 32 vCPUs (AMD EPYC).", "Our DFT code, r²SCAN single point with band energies (60 atoms, 24 k-points, bands at 4 k-points): 23 s on 16 vCPUs (AMD EPYC).", "Our DFT code, r²SCAN DFPT Γ-point phonons, permittivity and Born charges with their ground state (60 atoms, 20 k-points, further k-points of its own for the field's response): 6.3 min on 16 vCPUs (AMD EPYC).", "pydefect, finite-size charge corrections, 41 runs: 2 to 6 s each on 4 vCPUs, summing to 2.0 min.", "Its runs, timed or not, include those on the perfect crystal, and any on an element, but not those behind its hull of competing phases."]}}